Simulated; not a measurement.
{"material": "amorphous SiO₂/largely crystalline HfO₂ with an oxide layer of 75% Eu and 25% Ga", "family": "dipole layers between amorphous silica and largely crystalline hafnia", "design": {"dopant": "Ga", "codopant": "Eu", "share": 75}, "added_cations_1e14_per_cm2": {"Eu": 5.44, "Ga": 1.81}, "method": "Learned potentials made this structure. NEP89 quenched the two films, and PET-MAD relaxed them, and then, with every mass set to 25 u, melted the middle of the stack at 5000 K, held it at 3200 K for 4.5 ps, cooled it to 1400 K in 9 ps and then to 100 K, and relaxed it. r²SCAN in VASP at 420 eV (PAW, Γ point, dipole correction) then relaxed it for up to 12 steps, towards 0.12 eV/Å. Atoms tagged 0 stayed where the potentials put them, and those tagged 2 moved as one body. A threshold shift is the vacuum step of a blank, which is the same stack with a layer of HfO₂, less this stack's. The learned potential is poor for open 4f shells, so it melted Y in place of Eu, and only the DFT relaxation tells the two apart. There Eu is trivalent, with its 4f electrons held in the core, so their levels are left out of the gap. Our DFT code has no PAW file of Eu, Gd or Yb with 4f in the core, so VASP calculated these cells. The undoped ones are our DFT code's.", "check_against_measurements": "This method missed its check: for six elements, differences between mean shifts were 0.32 V off, where 0.25 was allowed and predicting no change gives 0.44. That supports a large change's direction, and not its size. The other quantities are unchecked. No measured shift was compared for Eu. No measured shift was compared for Ga.", "limits": "There is no silicon channel, gate metal or fixed charge, and the layer was put at the interface by hand. The potentials have no explicit long-range electrostatics. PET-MAD's energies favour large dipoles more than r²SCAN's do, so it probably exaggerates differences between layers. The slab's free faces can set its gap. The melt's height is fixed by an assumed volume for each oxide, which the added thickness mostly repeats.", "note": "This is one small glass. Its step scatters from glass to glass by 0.6 to 1.2 V, depending on the layer, so only the mean of many is a prediction. A state's shares are of its weight inside VASP's PAW spheres, and another division would give other shares.", "zero_of_the_shifts": "The blank only adds HfO₂ to HfO₂, which should shift nothing, yet its vacuum step lies 0.26 ± 0.05 V from that of the stack with no layer, for an unknown cause. So the zero of these shifts is unsure by about that much, and those from the blank were mostly more negative than the measured ones.", "threshold_shift_of_all_cells_V": {"mean": -0.338, "standard_error": 0.074, "cells": 128, "mean_from_the_stack_with_no_layer": -0.073}, "r2SCAN": {"vacuum_step_hafnia_less_silica_eV": 0.285, "slab_gap_eV": 3.487, "highest_filled_state_shares": {"O": 0.9, "Si": 0.0, "Hf": 0.01, "Ga": 0.02, "Eu": 0.07}, "lowest_empty_state_shares": {"O": 0.46, "Si": 0.5, "Hf": 0.0, "Ga": 0.0, "Eu": 0.04}, "threshold_shift_V": -1.251, "largest_force_left_eV_per_angstrom": 0.313, "dopants": {"Eu": {"effective_coordination_number": 4.98, "oxygen_bond_angstrom": 2.258, "share_of_its_oxygens_on_Si": 0.46, "share_of_its_oxygens_on_Hf": 0.5}, "Ga": {"effective_coordination_number": 3.95, "oxygen_bond_angstrom": 1.845, "share_of_its_oxygens_on_Si": 0.38, "share_of_its_oxygens_on_Hf": 0.5}}, "Si_O_Si_bridges": 42, "oxygens_on_one_Si": 12, "O_O_bonds": 0}, "HSE06_on_that_structure": {"slab_gap_eV": 4.477}, "structure_from_the_learned_potentials": {"cell_angstrom": [10.5, 10.5, 29.0], "elements": "O Si Si Si O O O Si O O O O O O O Si O O Si Si O O Si O O Si O O Si O Si O Si O Si O O O Si O O O O O Si Si O O O Si O O O O Si O O Si O O O O O Si O Si O Si Si Si O O O O Hf O O O Hf Hf O Hf O Hf Hf O O Hf O O O O Hf O O O O Hf Hf O O O Hf O O Hf O O O O Hf O Hf Hf O O Hf Hf Hf O O O O O O O O O Hf O O Hf Hf Hf Hf O O O O Hf O O O O O O O O O Ga O O Eu O O Eu O O Ga Eu Eu Eu Eu O", "tags": "00010101100101010011101101110001011110000001000010010101011110101100010112121211111222221212111212222222112122211212121121221211112122121122211111111111111111111111", "positions_angstrom": [[7.743, 0.365, 5.624], [9.655, 6.299, 8.242], [7.18, 1.645, 6.499], [8.546, 5.904, 10.945], [1.966, 5.513, 5.826], [2.95, 3.908, 9.845], [10.245, 7.582, 7.458], [1.805, 9.047, 10.331], [0.754, 10.212, 10.711], [6.762, 8.245, 5.429], [7.498, 1.3, 8.077], [10.301, 2.158, 10.865], [8.402, 5.485, 7.592], [5.376, 9.826, 12.264], [0.429, 5.288, 8.164], [10.018, 3.589, 11.641], [3.124, 0.401, 6.85], [3.268, 7.054, 7.588], [0.285, 7.444, 12.371], [3.627, 2.824, 11.04], [6.726, 8.168, 10.846], [9.973, 4.476, 5.872], [5.766, 6.89, 11.016], [2.389, 5.0, 15.282], [5.882, 6.712, 7.417], [1.132, 5.962, 14.934], [9.383, 6.623, 12.139], [7.215, 0.005, 10.282], [1.796, 0.036, 7.72], [5.55, 1.588, 6.299], [4.544, 6.226, 8.175], [1.139, 7.592, 10.878], [3.195, 3.532, 8.267], [9.041, 6.75, 9.655], [3.872, 5.385, 15.994], [4.798, 4.133, 15.787], [10.178, 5.349, 14.903], [1.057, 1.199, 8.615], [6.973, 10.341, 8.626], [4.412, 6.795, 5.29], [4.245, 4.676, 7.792], [9.366, 8.758, 5.438], [4.045, 2.17, 8.375], [5.134, 2.419, 10.758], [7.913, 9.271, 6.018], [8.308, 4.665, 6.195], [7.144, 5.593, 5.391], [2.264, 9.379, 8.766], [3.55, 3.796, 12.313], [2.872, 6.86, 6.01], [5.365, 10.351, 8.268], [4.756, 6.445, 9.79], [7.734, 9.245, 7.667], [3.168, 9.1, 11.171], [6.051, 6.814, 5.805], [2.464, 1.66, 10.928], [7.751, 3.126, 6.169], [6.871, 9.594, 11.658], [7.865, 9.848, 12.874], [0.197, 8.812, 13.11], [1.379, 6.541, 13.303], [1.903, 3.441, 7.255], [8.881, 4.329, 10.654], [0.908, 4.65, 6.732], [4.647, 7.232, 12.179], [4.102, 8.847, 12.456], [0.64, 10.018, 6.749], [0.274, 8.526, 6.258], [4.538, 0.976, 7.417], [1.024, 1.26, 10.278], [1.712, 7.989, 5.62], [9.035, 3.395, 12.922], [6.207, 2.379, 17.986], [2.194, 5.77, 21.889], [10.139, 2.346, 19.579], [10.167, 2.275, 21.682], [8.857, 1.667, 18.18], [2.194, 9.271, 21.892], [4.809, 2.381, 19.525], [4.791, 5.802, 19.523], [4.588, 0.614, 16.072], [9.933, 5.767, 19.487], [7.54, 0.691, 16.031], [3.66, 9.27, 23.289], [6.324, 0.527, 22.187], [7.44, 2.278, 21.89], [4.912, 5.776, 21.705], [6.324, 7.525, 22.188], [5.858, 9.297, 17.934], [4.955, 0.524, 23.662], [6.913, 5.749, 11.248], [7.77, 4.027, 23.706], [10.106, 9.123, 19.569], [3.555, 7.543, 19.392], [0.876, 3.994, 20.059], [7.437, 9.276, 21.892], [9.778, 9.98, 15.376], [3.66, 2.269, 23.289], [8.917, 2.275, 23.27], [10.209, 7.525, 23.637], [7.769, 0.528, 23.705], [10.165, 5.774, 21.682], [3.659, 5.77, 23.287], [4.912, 9.275, 21.706], [8.886, 7.458, 19.745], [10.094, 1.149, 16.506], [2.512, 7.519, 23.706], [6.16, 0.568, 19.993], [2.512, 4.02, 23.705], [4.955, 7.521, 23.662], [1.08, 0.52, 22.17], [10.172, 2.45, 15.204], [1.962, 7.521, 18.016], [1.08, 4.02, 22.167], [0.668, 9.013, 17.91], [2.512, 0.52, 23.71], [7.442, 4.215, 18.029], [8.917, 5.774, 23.27], [2.139, 4.016, 18.398], [6.12, 5.748, 18.033], [10.21, 4.022, 23.638], [3.508, 2.551, 17.895], [10.207, 0.525, 23.638], [4.955, 4.024, 23.663], [6.036, 7.528, 20.049], [4.913, 2.277, 21.706], [3.198, 9.027, 17.159], [3.673, 0.422, 19.301], [3.081, 0.625, 17.295], [0.929, 7.496, 19.993], [2.195, 2.269, 21.891], [4.729, 9.2, 19.596], [1.079, 7.521, 22.167], [8.916, 9.274, 23.27], [7.134, 0.492, 18.034], [7.439, 5.775, 21.89], [3.427, 5.561, 17.633], [6.086, 4.039, 20.0], [7.77, 7.524, 23.704], [6.324, 4.026, 22.188], [10.165, 9.275, 21.682], [3.559, 4.12, 19.844], [0.433, 0.504, 20.048], [1.31, 7.27, 15.887], [8.826, 3.968, 19.566], [6.436, 2.213, 13.464], [1.523, 0.597, 16.094], [0.826, 2.462, 17.945], [7.131, 8.422, 15.64], [8.06, 9.751, 14.808], [8.72, 5.776, 17.817], [8.494, 9.609, 18.449], [2.613, 5.501, 11.658], [3.441, 9.034, 13.883], [0.802, 4.487, 11.691], [7.065, 2.51, 11.66], [4.39, 6.812, 15.535], [7.765, 3.755, 16.047], [9.149, 3.859, 14.807], [1.293, 9.232, 14.939], [5.93, 2.388, 15.48], [7.481, 7.596, 17.998], [4.96, 8.831, 15.746], [0.941, 5.694, 18.115]]}, "structure_after_r2SCAN": {"cell_angstrom": [10.5, 10.5, 29.0], "elements": "O Si Si Si O O O Si O O O O O O O Si O O Si Si O O Si O O Si O O Si O Si O Si O Si O O O Si O O O O O Si Si O O O Si O O O O Si O O Si O O O O O Si O Si O Si Si Si O O O O Hf O O O Hf Hf O Hf O Hf Hf O O Hf O O O O Hf O O O O Hf Hf O O O Hf O O Hf O O O O Hf O Hf Hf O O Hf Hf Hf O O O O O O O O O Hf O O Hf Hf Hf Hf O O O O Hf O O O O O O O O O Ga O O Eu O O Eu O O Ga Eu Eu Eu Eu O", "tags": "00010101100101010011101101110001011110000001000010010101011110101100010112121211111222221212111212222222112122211212121121221211112122121122211111111111111111111111", "positions_angstrom": [[7.743, 0.365, 5.624], [9.655, 6.299, 8.242], [7.18, 1.645, 6.499], [8.603, 5.866, 10.857], [1.966, 5.513, 5.826], [3.022, 3.829, 9.877], [10.245, 7.582, 7.458], [1.794, 8.988, 10.298], [0.778, 10.176, 10.71], [6.762, 8.245, 5.429], [7.498, 1.3, 8.077], [10.367, 2.143, 10.815], [8.402, 5.485, 7.592], [5.409, 9.697, 12.225], [0.429, 5.288, 8.164], [10.121, 3.606, 11.534], [3.124, 0.401, 6.85], [3.268, 7.054, 7.588], [0.26, 7.424, 12.218], [3.755, 2.638, 10.92], [6.657, 8.158, 10.611], [9.973, 4.476, 5.872], [5.828, 6.824, 10.921], [2.618, 4.899, 14.57], [5.882, 6.712, 7.417], [1.243, 5.779, 14.682], [9.407, 6.524, 12.082], [7.253, -0.005, 10.255], [1.796, 0.036, 7.72], [5.55, 1.588, 6.299], [4.544, 6.226, 8.175], [1.055, 7.575, 10.739], [3.195, 3.532, 8.267], [9.011, 6.816, 9.611], [4.091, 5.163, 15.485], [4.923, 3.876, 15.165], [10.313, 5.154, 14.786], [1.057, 1.199, 8.615], [6.973, 10.341, 8.626], [4.412, 6.795, 5.29], [4.245, 4.676, 7.792], [9.366, 8.758, 5.438], [4.045, 2.17, 8.375], [5.26, 2.31, 10.536], [7.913, 9.271, 6.018], [8.308, 4.665, 6.195], [7.144, 5.593, 5.391], [2.264, 9.379, 8.766], [3.759, 3.374, 12.336], [2.872, 6.86, 6.01], [5.365, 10.351, 8.268], [4.777, 6.369, 9.765], [7.734, 9.245, 7.667], [3.197, 8.931, 11.074], [6.051, 6.814, 5.805], [2.574, 1.501, 10.818], [7.751, 3.126, 6.169], [6.884, 9.494, 11.568], [7.972, 9.414, 12.694], [0.119, 8.787, 12.965], [1.347, 6.6, 13.191], [1.903, 3.441, 7.255], [9.118, 4.376, 10.424], [0.908, 4.65, 6.732], [4.76, 7.124, 12.135], [4.134, 8.709, 12.352], [0.64, 10.018, 6.749], [0.274, 8.526, 6.258], [4.538, 0.976, 7.417], [1.078, 1.208, 10.271], [1.712, 7.989, 5.62], [8.968, 3.513, 12.679], [6.4, 2.008, 17.558], [2.493, 5.413, 21.423], [10.392, 2.017, 19.151], [10.466, 1.918, 21.217], [9.081, 1.44, 17.665], [2.494, 8.914, 21.426], [5.067, 1.991, 19.121], [5.138, 5.431, 19.135], [4.586, 0.306, 15.719], [10.192, 5.378, 19.082], [7.276, 0.115, 15.641], [3.959, 8.912, 22.824], [6.624, 0.169, 21.722], [7.739, 1.92, 21.424], [5.211, 5.418, 21.239], [6.624, 7.167, 21.722], [6.176, 8.948, 17.566], [5.254, 0.166, 23.196], [6.982, 5.691, 11.132], [8.069, 3.669, 23.24], [10.42, 8.814, 19.106], [3.857, 7.055, 19.076], [1.173, 3.599, 19.628], [7.736, 8.919, 21.427], [9.868, 9.919, 15.241], [3.959, 1.912, 22.824], [9.216, 1.917, 22.804], [10.508, 7.168, 23.171], [8.068, 0.17, 23.239], [10.464, 5.416, 21.216], [3.958, 5.412, 22.821], [5.211, 8.918, 21.24], [9.25, 7.112, 19.24], [10.448, 1.156, 16.054], [2.811, 7.162, 23.24], [6.47, 0.248, 19.553], [2.811, 3.662, 23.239], [5.254, 7.164, 23.197], [1.379, 0.162, 21.704], [10.439, 2.318, 14.603], [2.273, 7.146, 17.744], [1.379, 3.662, 21.702], [1.054, 8.725, 17.482], [2.811, 0.162, 23.244], [7.694, 3.763, 17.715], [9.216, 5.416, 22.804], [2.443, 3.702, 18.004], [6.38, 5.306, 17.59], [10.509, 3.664, 23.172], [3.706, 2.164, 17.548], [10.506, 0.167, 23.172], [5.254, 3.666, 23.198], [6.33, 7.169, 19.592], [5.212, 1.919, 21.241], [3.633, 8.701, 17.126], [3.991, 0.11, 19.018], [3.226, 0.253, 17.054], [1.243, 7.192, 19.566], [2.494, 1.911, 21.426], [4.954, 8.791, 19.122], [1.378, 7.163, 21.702], [9.215, 8.917, 22.804], [7.406, 0.146, 17.661], [7.738, 5.418, 21.425], [3.604, 5.225, 17.09], [6.4, 3.655, 19.571], [8.069, 7.167, 23.238], [6.624, 3.668, 21.722], [10.464, 8.917, 21.217], [3.877, 3.801, 19.402], [0.747, 0.191, 19.55], [1.583, 6.946, 15.728], [9.097, 3.589, 19.249], [6.758, 1.594, 13.045], [1.753, 0.391, 15.753], [1.028, 2.289, 17.475], [7.512, 7.915, 15.31], [8.27, 9.407, 14.554], [8.996, 5.275, 17.435], [8.808, 9.327, 18.067], [2.888, 5.245, 12.073], [3.45, 8.849, 13.76], [0.953, 4.375, 11.787], [7.281, 2.342, 11.28], [4.632, 6.596, 15.094], [7.894, 3.326, 15.701], [9.256, 3.692, 14.545], [1.354, 8.951, 14.785], [5.99, 2.0, 15.04], [7.787, 7.19, 17.515], [5.31, 8.651, 15.424], [1.22, 5.346, 17.773]]}, "run_times": ["melt and quench of 2 cells with the learned potential PET-MAD, 64 runs (164 atoms): 2,820 to 4,438 s each on 4 vCPUs (AMD EPYC, Intel Xeon).", "r²SCAN relaxation in VASP, 128 runs (164 atoms): 998 to 4,667 s each on 16 vCPUs (AMD EPYC, Intel Xeon).", "HSE06 single point in VASP, 4 runs (164 atoms): 1,735 to 1,908 s each on 16 vCPUs (AMD EPYC, Intel Xeon)."]}